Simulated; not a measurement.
{"formula": "UH4C8O6", "space_group": "P-1", "property": "effective masses", "method": {"name": "r²SCAN+rVV10 without spin–orbit coupling or phonons, as the bare bands' conductivity masses, averaged over each edge's carriers at 300 K", "program": "The DFT code and BoltzTraP2 26.3.1"}, "notes": ["A carrier's mass is the harmonic mean over directions.", "The distance to the next band is the least at one k-point, among the states within 0.1 eV of the edge.", "A density-of-states mass gives the effective density of states at 300 K, and can lie under the conductivity mass where a band isn't parabolic.", "Values are capped at 50 mₑ. A heavier mass is only rough, and the interpolation's noise can make it far too light.", "In reality an actinide's 5f bands are much changed by spin–orbit coupling and by correlation, which are left out, so the figures for any edge that is made of them are only a rough guide.", "Coordinates of k are in the reciprocal axes of the conventional cell.", "The remaining notes are on the crystal's structure and ground state.", "The gap in r²SCAN+rVV10 is typically 20 to 30% too narrow, by our tests.", "With spin–orbit coupling a gap in r²SCAN+rVV10 is usually too narrow, so it needn't be nearer the real one than the gap without."], "caution": "Some of these results are doubtful; see the notes after them.", "values": {"electron_mass_mₑ": "over 50", "electron_masses_by_direction_mₑ": {"at 5° from [01−1]": 48, "at 13° from a": "over 50", "at 29° from [1−1−1]": "over 50"}, "electron_mass_within_layers_mₑ": "over 50", "electron_density_of_states_mass_mₑ": 31, "effective_density_of_conduction_states_at_300_K_per_cm3": 4.2e+21, "conduction_bottom_at": "zone-boundary point k = (0, 0.5, −0.5)", "distance_to_the_next_conduction_band_eV": 0.02, "hole_mass_mₑ": 2.1, "hole_masses_by_direction_mₑ": {"at 8° from a": 0.84, "at 8° from the normal to the ac plane": 4.2, "normal to the ab plane": "over 50"}, "hole_mass_within_layers_mₑ": 1.6, "hole_density_of_states_mass_mₑ": 4.1, "effective_density_of_valence_states_at_300_K_per_cm3": 2.1e+20, "valence_top_at": "zone-boundary point k = (0.5, 0.5, 0.5)", "distance_to_the_next_valence_band_eV": 0.33}, "structure": {"cell": {"a": 5.04, "b": 5.535, "c": 8.326, "alpha": 90.61, "beta": 86.69, "gamma": 69.89}, "sites": [["U", "1a", 0, 0, 0], ["H", "2i", 0.2189, 0.2105, 0.4947], ["H", "2i", 0.285, 0.4395, 0.2493], ["C", "2i", 0.3413, 0.3374, 0.4958], ["C", "2i", 0.3772, 0.4661, 0.3594], ["C", "2i", 0.4235, 0.237, 0.7838], ["C", "2i", 0.4642, 0.371, 0.6366], ["O", "2i", 0.0092, 0.7335, 0.8762], ["O", "2i", 0.238, 0.1309, 0.789], ["O", "2i", 0.4226, 0.7674, 0.1]], "relaxed_in": "r²SCAN+rVV10", "starting_structure": "a measured one from the Crystallography Open Database"}, "ground_state": {"method": "r²SCAN+rVV10", "program": "dft", "energy_above_hull_meV_per_atom": 165, "magnetic_order": "none"}, "notes_on_the_results": {"notes": ["The conduction band comes within 0.02 eV of its bottom at the zone-boundary point k = (0.5, 0.5, 0) too.", "Electrons, whose edge lies at the zone-boundary point k = (0, 0.5, −0.5): 47.7 mₑ at 5° from [01−1], 82 at 13° from a and 910 at 29° from [1−1−1], with a harmonic mean of 87. Within the layers the mass runs from 47.7 mₑ at 5° from [01−1] to 82 at 13° from a, with a harmonic mean of 60, or 48.8 with the heavier counted as 50. Their band comes within 0.02 eV of that edge at the zone-boundary point k = (0.5, 0.5, 0), where the gap counts as direct. Their density-of-states mass, with all bands and valleys, is 30.5 mₑ. At the edge's own wavevector, the next band lies 0.12 eV higher. Among the states within 0.1 eV of the edge, that vertical distance falls to about 0.02 eV.", "The valence band comes within 0.02 eV of its top at the zone-boundary point k = (0.5, 0.5, 0) too.", "Holes, whose edge lies at the zone-boundary point k = (0.5, 0.5, 0.5): 0.84 mₑ at 8° from a, 4.20 at 8° from the normal to the ac plane and 360 normal to the ab plane, with a harmonic mean of 2.10. Within the layers the mass runs from 0.85 mₑ at 4° from a to 13.7 at 12° from [01−1], with a harmonic mean of 1.60. Their band comes within 0.02 eV of that edge at the zone-boundary point k = (0.5, 0.5, 0), where the gap counts as direct. Their density-of-states mass, with all bands and valleys, is 4.07 mₑ. At the edge's own wavevector, the next band lies 0.42 eV lower. Among the states within 0.1 eV of the edge, that vertical distance falls to about 0.33 eV.", "HSE06 puts a band edge in another valley, so the masses may differ from these."], "on_the_method": {"known_error": "We have no test on bands as narrow as its electrons', whose masses depend strongly on the functional, and whose real carriers often hop as small polarons."}}, "run_times": {"this_property": ["r²SCAN+rVV10 single point with band energies, 5 runs (19 atoms, 48 k-points): from 11 s (bands at 127 k-points) to 23 s (bands at 320 k-points) on 16 vCPUs (AMD EPYC), summing to 84 s.", "BoltzTraP2, band interpolation and Boltzmann transport (19 atoms, 6 bands, 659 irreducible k-points): 14 s on 4 vCPUs (AMD EPYC).", "Together these used 23 vCPU-minutes."]}}